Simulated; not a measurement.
{"formula": "YSc2Ga4", "space_group": "I4/mmm", "property": "plasma frequency and Fermi velocity", "method": {"name": "r²SCAN", "program": "The DFT code and BoltzTraP2 26.3.1", "known_error": "In our tests on 28 metals, its plasma frequencies missed the measured ones by 13% in the median and were mostly too high, most of all in the magnets Fe and FeSn, at 1.7 and 2.6 times the measured."}, "notes": ["BoltzTraP2 interpolated the bands from 349 irreducible k-points. The sums over the Fermi surface are at 300 K, without spin–orbit coupling. The plasma frequency is Drude's, unscreened. All electrons are taken to have one mean free path λ, which isn't calculated. Correlations that make electrons heavier are left out."], "values": {"plasma_frequency_eV": 4.3, "rms_fermi_velocity_1e5_m_per_s": 4.59, "resistivity_times_mean_free_path_1e-16_ohm_m2": 13.4, "lowest_plasma_frequency_eV": 4.14, "highest_plasma_frequency_eV": 4.59, "resistivity_times_mean_free_path_along_best_axis_1e-16_ohm_m2": 13.4, "resistivity_times_mean_free_path_along_worst_axis_1e-16_ohm_m2": 13.5}, "structure": {"cell": {"a": 6.791, "c": 6.042}, "sites": [["Y", "2a", 0, 0, 0], ["Sc", "4d", 0, 0.5, 0.25], ["Ga", "8h", 0.3082, 0.3082, 0]], "relaxed_in": "r²SCAN", "starting_structure": "a calculated one from the Alexandria database"}, "ground_state": {"method": "r²SCAN", "program": "dft", "energy_above_hull_meV_per_atom": 54, "magnetic_order": "none"}, "notes_on_the_results": {"notes": ["The plasma frequency is 4.14 eV in the ab plane and 4.59 along c, with a root mean square of 4.30. On their own k-mesh, these sums have 0.67 states per eV and atom at the Fermi level.", "The resistivity times λ is 13.4 × 10⁻¹⁶ Ω m² in the ab plane and 13.5 along c, with a harmonic mean of 13.4.", "The remaining notes are on the crystal's structure and ground state.", "Another structure of this formula, one from Alexandria in space group Immm, lies 42 meV per atom below the crystal."]}, "run_times": {"this_property": ["r²SCAN single point with band energies, 2 runs (7 atoms, 7×7×7 k-mesh): 9 s (bands at 59 k-points) and 13 s (bands at 150 k-points) on 4 vCPUs (AMD EPYC).", "r²SCAN single point with band energies, 3 runs (7 atoms, 7×7×7 k-mesh): from 6 s (bands at 349 k-points) to 11 s (bands at 320 k-points) on 16 vCPUs, summing to 27 s.", "BoltzTraP2, band interpolation and Boltzmann transport, 3 runs (7 atoms, 4 bands): from 5 s (150 irreducible k-points) to 7 s (349 irreducible k-points) on 4 vCPUs, summing to 18 s.", "Together these used 9.9 vCPU-minutes."]}}